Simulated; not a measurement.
{"molecule": "Ta(SiH3)F4", "what": "The cross section and rate for the ionisation of tetrafluoro(silyl)tantalum by electrons, with its polarisability, in the gas", "formula": "H3F4SiTa", "ligands": {"SiH3": "silyl"}, "about": "Each species is calculated as one molecule in vacuum, in its lowest form found. Molecules are chosen to fill series, and some have never been made.", "series": ["The ions of TaF4X, in the gas"], "method": {"structure": "The lowest form found of the neutral, a singlet, from starts that the learned potential OrbMol-v2 proposed. It was relaxed in ωB97X-D3(BJ), in PySCF.", "cross_section": "The binary-encounter-Bethe (BEB) model of Kim and Rudd (Phys. Rev. A 50, 3954), a formula with no fitted constant, on the binding and kinetic energies of Hartree–Fock orbitals from PySCF 2.15.1. Those are in def2-TZVP. The level with the largest share (98%) of the orbital that ωB97X-D3(BJ)'s ion lacks is moved to ωB97M-V's vertical ionisation energy, as is any that lies above that, and the others keep Hartree–Fock's energies, which are often too deep. The rates depend strongly on those levels, so they're rougher than the peak. It's the total over all the ions that a collision gives, but leaves out excitation followed by autoionisation. Orbitals of like energies are listed together. Atoms beyond Ne have that basis uncontracted, and SBKJC core potentials, after Huo and Kim (Chem. Phys. Lett. 319, 576). Ionisation from those cores is left out.", "on_G₀W₀'s_levels": "The same sum, on ωB97X-D3(BJ)'s orbitals in that basis, with their binding energies from PySCF's G₀W₀ (density-fitted, by analytic continuation), and with no level moved. Each estimates a band of the photoelectron spectrum, without spin–orbit coupling, though beyond about 20 eV a real band often breaks up into satellites. Levels that DFT puts deeper than 40 eV only keep DFT's energies, and are marked so. A level's make-up is Löwdin's, in the free atoms' orbitals.", "dipole_and_polarisability": "ωB97M-V without its VV10 term, in PySCF, with all electrons in x2c-TZVPPall and diffuse functions. The polarisability is the electronic part alone, from the dipole in small static fields."}, "checks_against_measurements": ["On 1 measured peak cross section of a transition metal's compound, BEB on Hartree–Fock's levels is off by 0.30 Å² (2.0%), but that is too few to judge. BEB on G₀W₀'s levels is off by 9.7%.", "The rates, and the cross sections away from the peak, aren't checked.", "On 23 measured first photoelectron bands of transition metals' compounds (mostly closed shells), G₀W₀ is off by a mean of 0.25 eV (2.6%) and at most 0.7 eV, which passes the limit of 5% that was set beforehand. Their deeper levels aren't checked.", "On 16 measured polarisabilities (of hydrides, halides, three metallocenes and OsO4), ωB97M-V is off by a mean of 0.31 Å³ (3.6%), which passes the limit of 6% that was set beforehand, as do its trends. It had no case like this one, so this counts as unchecked."], "vertical_ionisation_energy_eV": {"ωB97M-V": 10.69, "PBE0-D3(BJ)": 10.53, "r²SCAN-D4": 10.37, "B2GP-PLYP-D3(BJ)": 10.6, "CCSD(T)": 10.68}, "Hartree–Fock_orbitals_[binding_eV,kinetic_eV,electrons]": [[11.4, 25.4, 2, "moved to the ionisation energy"], [13.8, 15.3, 4], [17.6, 88.2, 4], [17.9, 81.5, 6], [18.5, 81.7, 4], [19.2, 77.7, 4], [19.9, 73.4, 4], [20.2, 19.9, 2], [20.5, 76.2, 2], [42.2, 107.2, 4], [43.4, 104.5, 4], [53.9, 47.8, 6], [92.5, 36.1, 2], [716.0, 1013.4, 8]], "BEB_cross_section_Å²": {"12 eV": 0.169, "15 eV": 0.749, "20 eV": 2.29, "30 eV": 5.91, "50 eV": 9.22, "70 eV": 10.4, "100 eV": 10.7, "200 eV": 9.36, "500 eV": 5.97, "1000 eV": 3.75}, "its_peak": {"eV": 96, "Å²": 10.7}, "BEB_rate_coefficient_for_Maxwellian_electrons_m³_per_s": {"kT = 2 eV": {"value": 1.1e-16, "with_the_methods'_highest_and_lowest_ionisation_energies": [1.1e-16, 1.3e-16]}, "kT = 3 eV": {"value": 1.1e-15, "with_the_methods'_highest_and_lowest_ionisation_energies": [1.1e-15, 1.2e-15]}, "kT = 5 eV": {"value": 9e-15, "with_the_methods'_highest_and_lowest_ionisation_energies": [9e-15, 9.4e-15]}, "kT = 10 eV": {"value": 5.7e-14, "with_the_methods'_highest_and_lowest_ionisation_energies": [5.7e-14, 5.8e-14]}}, "on_G₀W₀'s_levels": {"G₀W₀_levels_[binding_eV,kinetic_eV,electrons,make-up]": [[10.6, 27.4, 2, "42% Si 3p, 26% Ta 5d"], [13.0, 17.3, 2, "57% H 1s, 36% Si 3p"], [13.1, 15.5, 2, "57% H 1s, 38% Si 3p"], [15.0, 90.2, 2, "99% F 2p"], [15.3, 87.9, 4, "98% F 2p"], [15.5, 82.3, 4, "94% F 2p"], [16.0, 82.7, 4, "94% F 2p"], [16.7, 76.1, 4, "82% F 2p"], [17.3, 70.0, 2, "78% F 2p, 21% Ta 5d"], [17.4, 80.1, 2, "87% F 2p"], [17.8, 79.3, 2, "81% F 2p"], [18.4, 10.4, 2, "51% Si 3s, 39% H 1s"], [36.2, 109.8, 4, "93% F 2s"], [37.0, 105.6, 4, "86% F 2s"], [48.4, 46.9, 6, "94% Ta 5p", "DFT's"], [82.7, 36.6, 2, "98% Ta 5s", "DFT's"], [674.4, 1012.9, 8, "100% F 1s", "DFT's"]], "BEB_cross_section_Å²": {"12 eV": 0.171, "15 eV": 0.903, "20 eV": 3.38, "30 eV": 7.6, "50 eV": 11.3, "70 eV": 12.5, "100 eV": 12.7, "200 eV": 10.9, "500 eV": 6.89, "1000 eV": 4.31}, "its_peak": {"eV": 91, "Å²": 12.8}, "BEB_rate_coefficient_for_Maxwellian_electrons_m³_per_s": {"kT = 2 eV": 1.4e-16, "kT = 3 eV": 1.5e-15, "kT = 5 eV": 1.2e-14, "kT = 10 eV": 7.3e-14}, "agreement": "Its first level, at 10.64 eV, is within 1% of ωB97M-V's vertical ionisation energy. Its peak is 19% above that on Hartree–Fock's levels, and its rate at kT = 3 eV is 32% above theirs."}, "in_ωB97M-V": {"dipole_moment_D": 0.52, "mean_polarisability_Å³": 10.9}, "atoms_in_ωB97X-D3(BJ)_Å": "Ta 0.000 0.000 0.000; Si 1.031 2.011 -1.324; H 0.442 1.985 -2.687; H 0.612 3.256 -0.631; H 2.508 1.947 -1.408; F 1.757 -0.632 0.198; F -1.616 0.886 -0.375; F -0.469 -1.442 -1.070; F -0.169 0.312 1.822", "run_times": ["ωB97X-D3(BJ) relaxations of a neutral species, with its vibrations, and its single points in four functionals and with spin–orbit coupling, and its ions at that structure, its Hartree–Fock orbitals and its dipole in small fields, in PySCF (9 atoms): 693 s on 8 vCPUs (AMD EPYC).", "ωB97X-D3(BJ) single points of a neutral and its cation, with the neutral's Hartree–Fock orbitals and G0W0 levels, in PySCF (9 atoms): 87 s on 8 vCPUs (AMD EPYC)."]}